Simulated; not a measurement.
{"formula": "ScPd9Al2", "space_group": "P4/mmm", "property": "relaxed structure and formation energy", "method": {"name": "r²SCAN", "program": "dft", "known_error": "On alloys and other crystals with few anions or none in our tests, it missed measured formation enthalpies by 0.05 eV per atom and volumes by 1.5% on average. Its competing phases and elements may have used any of our builds. Put on one zero, their energies agreed within 0.13 meV per atom in nine of ten, but about one magnetic run in fifty ended in another state."}, "notes": ["A learned potential took the relaxation's first steps, and DFT finished it. No distortion of lower symmetry was looked for, except any that an order of spins or orbitals brings, so the crystal may be unstable against one.", "The hull is built from a list of measured and predicted phases of these elements, in the same method. Most of those were relaxed by a learned potential and then loosely by DFT, which in a few left the potential's cell as it was.", "In our tests the cohesive energies of 22 transition metals missed by 0.4 eV per atom on average, and a compound carries its elements' errors in proportion.", "The states at the Fermi level are averaged over about 0.1 eV.", "A label such as Pd1 counts that element's sites, in the structure's order.", "The formation energy is relative to hcp Sc (ferromagnetic in r²SCAN, unlike the real metal; the moments lower that metal by about 40 meV per Sc atom), fcc Pd (ferromagnetic in r²SCAN, unlike the real metal; the moments lower that metal by about 10 meV per Pd atom) and fcc Al.", "Our list of phases has no other structure of this formula, so none was compared."], "values": {"formation_energy_eV_per_atom": -0.693, "energy_above_hull_meV_per_atom": 30, "cohesive_energy_eV_per_atom": 4.7, "band_gap_eV": 0.0, "states_at_fermi_level_per_eV_per_atom": 0.68, "unenhanced_sommerfeld_coefficient_mJ_per_K2_per_mol_of_atoms": 1.59, "density_g_per_cm3": 9.81, "volume_Å3_per_atom": 14.9, "magnetic_order": "none", "dimensions_of_bonding": 3, "is_polar": false, "nearest_neighbours_Å": {"Pd–Al": 2.72, "Pd–Pd": 2.72, "Sc–Pd": 2.77}, "neighbours": {"Sc": "12 Pd (4 at 2.77 and 8 at 2.82 Å) [cuboctahedron]", "Pd1": "4 Sc at 2.77 Å and 8 Pd at 2.82 Å [cuboctahedron]", "Pd2": "4 Al at 2.72 Å and 8 Pd (4 at 2.73 and 4 at 2.77 Å) [cuboctahedron]", "Pd3": "8 Pd (4 at 2.72 and 4 at 2.73 Å) and 4 Al at 2.77 Å [cuboctahedron]", "Pd4": "8 Pd (2 at 2.72, 4 at 2.77 and 2 at 2.82 Å), 2 Al at 2.73 Å and 2 Sc at 2.82 Å [cuboctahedron]", "Al": "12 Pd (4 at 2.72, 4 at 2.73 and 4 at 2.77 Å) [cuboctahedron]"}, "shortest_distances_of_other_pairs_Å": {"Al–Al": 3.76, "Sc–Sc": 3.92, "Sc–Al": 3.93}, "lowest_mixture_of_other_formulas": [{"formula": "Pd13Al5", "space_group": "C2/m", "share_of_atoms": 0.6, "formation_energy_eV_per_atom": -0.714, "structure_is_by_analogy": true}, {"formula": "ScPd3", "space_group": "Pm-3m", "share_of_atoms": 0.2, "formation_energy_eV_per_atom": -0.867, "structure_is_from": "the Materials Project"}, {"formula": "ScPd5", "space_group": "Cmmm", "share_of_atoms": 0.2, "formation_energy_eV_per_atom": -0.607, "structure_is_from": "OQMD"}], "energy_above_that_mixture_meV_per_atom": 30}, "structure": {"cell": {"a": 3.923, "c": 11.614}, "sites": [["Sc", "1a", 0, 0, 0], ["Pd", "1c", 0.5, 0.5, 0], ["Pd", "2e", 0, 0.5, 0.5], ["Pd", "2h", 0.5, 0.5, 0.3361], ["Pd", "4i", 0, 0.5, 0.1744], ["Al", "2g", 0, 0, 0.3381]], "relaxed_in": "r²SCAN", "before_relaxation": {"source": "a calculated one from the Alexandria database", "space_group": "P4/mmm", "cell": {"a": 3.953, "c": 11.761}, "sites": [["Sc", "1a", 0, 0, 0], ["Pd", "1c", 0.5, 0.5, 0], ["Pd", "2e", 0, 0.5, 0.5], ["Pd", "2h", 0.5, 0.5, 0.3362], ["Pd", "4i", 0, 0.5, 0.1743], ["Al", "2g", 0, 0, 0.3388]]}}, "notes_on_the_results": {"notes": ["The relaxed crystal is itself among the listed phases, one from Alexandria.", "No lower state came from starting with parallel spins."]}, "run_times": {"relaxation_and_ground_state": ["The learned potential PET-MAD, first guess at the structure, which DFT may not use (12 atoms): 13 s on 4 vCPUs (AMD EPYC).", "r²SCAN single point, 5 runs (12 atoms): from 12 s (243 k-points, light settings) to 23 s (486 k-points) on 4 vCPUs (AMD EPYC), summing to 87 s.", "r²SCAN relaxation, 2 runs (12 atoms): 9 s (196 k-points, 5 steps) and 14 s (486 k-points, 4 steps) on 16 vCPUs (AMD EPYC).", "r²SCAN single point with band energies (12 atoms, 256 k-points, bands at 126 k-points): 14 s on 16 vCPUs (AMD EPYC).", "Together these used 17 vCPU-minutes."]}}